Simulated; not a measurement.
{"formula": "MgZn4O5", "space_group": "P3m1", "property": "point defect", "of": {"defect": "Zn vacancy", "site": ["Zn", "1a", 0, 0, 0.3981]}, "method": {"name": "HSE06 supercell at one k-point, with the atoms held where r²SCAN left them after a search in PBEsol, and corrected for its size", "program": "VASP 6.6.1, with our DFT code for the band gap and the permittivities, and pydefect 0.10.1 for the correction"}, "notes": ["Each charge's spin was chosen at a k-point that splits degenerate levels, and in PBEsol unless another came close there, so a higher one may be the true one.", "The remaining notes are on the crystal's structure and ground state.", "The gap of an oxide of Zn, Cd, In or tetravalent Sn in r²SCAN is often half the real one."], "caution": "Some of these results are doubtful; see the notes after them.", "values": {"host_band_gap_eV": 2.73, "stable_charges": [0, -1, -2], "transition_levels": [{"charges": "0/-1", "above_valence_band_eV": 0.45, "below_conduction_band_eV": 2.27}, {"charges": "-1/-2", "above_valence_band_eV": 1.18, "below_conduction_band_eV": 1.55}]}, "structure": {"cell": {"a": 3.245, "c": 25.895}, "sites": [["Mg", "1a", 0, 0, 0], ["Mg", "1a", 0, 0, 0.1993], ["Zn", "1a", 0, 0, 0.3981], ["Zn", "1a", 0, 0, 0.5985], ["Zn", "1a", 0, 0, 0.799], ["Zn", "1b", "1/3", "2/3", 0.0984], ["Zn", "1b", "1/3", "2/3", 0.2978], ["Zn", "1b", "1/3", "2/3", 0.4983], ["Zn", "1b", "1/3", "2/3", 0.6988], ["Zn", "1b", "1/3", "2/3", 0.8992], ["O", "1a", 0, 0, 0.1229], ["O", "1a", 0, 0, 0.3215], ["O", "1a", 0, 0, 0.522], ["O", "1a", 0, 0, 0.7224], ["O", "1a", 0, 0, 0.9235], ["O", "1b", "1/3", "2/3", 0.0221], ["O", "1b", "1/3", "2/3", 0.2214], ["O", "1b", "1/3", "2/3", 0.4218], ["O", "1b", "1/3", "2/3", 0.6222], ["O", "1b", "1/3", "2/3", 0.8227]], "relaxed_in": "r²SCAN", "starting_structure": "a calculated one from the Materials Project"}, "ground_state": {"method": "r²SCAN", "program": "our DFT code", "energy_above_hull_meV_per_atom": 22, "magnetic_order": "none"}, "notes_on_the_results": {"notes": ["Charges from +2 to −2 were calculated, in a supercell of 180 atoms whose images lie 9.7 Å apart. There, at one mean-value k-point, away from Γ, VASP relaxed 28 defect structures with PBEsol, and then, with r²SCAN, the best at each charge that the defect held. A relaxation stops, often at its first step in the second functional, once it is predicted to gain under 4 meV more in the first or 8 meV in the second, and that gain is counted. One that runs out of steps may have up to 50 meV left. The size correction (after Kumagai and Oba) uses a static permittivity of 8.1 to 8.7 by axis. Of three sites it is on the one that is lowest at a charge of −2, by 0.08 and 0.42 eV in PBEsol. Its other charges were started only there, and on another site its levels may differ. Of the eight sites that Zn has, only three were calculated.", "VASP then ran HSE06 on four of the defect's structures and on the perfect cell, with the atoms held. Those are the states that were stable in r²SCAN or might become so, and the hybrid hasn't tested any other charge. The valence-band top is the perfect cell's highest level, moved by r²SCAN's step from its k-point to the true top, and the gap of 2.7 eV is HSE06's by our DFT code.", "As the Fermi level rises through the gap, the defect's charge goes from 0 to −1, then −2. (0/−1) lies 0.45 eV above the valence-band top and 2.27 eV below the conduction-band bottom. (−1/−2) lies 1.18 eV above the valence-band top and 1.55 eV below the conduction-band bottom. No positive state was found to be stable in the gap.", "Counting from the valence-band top, the study from r²SCAN's energies, in the same gap, has (0/−1) at 0.92 eV; (−1/−2) at 1.58 eV.", "At a charge of −2, its 4 nearest O (at first 1.97 Å away) move by 0.1 to 0.7 Å outwards. At a charge of −1, with one unpaired electron and 52% of the atoms' spin on one O, its 4 nearest O (at first 1.97 Å away) move by 0.1 to 0.6 Å outwards. At a charge of 0, with two unpaired electrons and 71% of the atoms' spin on four O, its 4 nearest O (at first 1.97 Å away) move about 0.2 Å outwards.", "At a charge of +2 at least one starting structure didn't settle, or rearranged the whole cell, and is left out. At a charge of 0 or above, the vacancy's holes can bond the anions around it in many ways. So further starting structures brought those anions together, or moved one towards the empty site. The most promising new structures, if any, were also relaxed in r²SCAN, and count where it finds them clearly lower. A still lower one isn't ruled out.", "HSE06 often makes so wide a gap too narrow, by a few tenths of an eV or, in the widest, by over 2 eV, so levels may lie further from one edge or both than is given, and one just inside the true gap may be missed."], "on_the_method": {"known_error": "This sort of defect wasn't checked systematically, but donors' levels deeper than 0.1 eV were 0.3 eV from measured ones on average, and anion vacancies' 0.5 eV."}}, "run_times": {"this_property": ["Our DFT code, r²SCAN single point (20 atoms, 49 k-points): 9 s on 4 vCPUs (AMD EPYC).", "Our DFT code, HSE06 single point (20 atoms, 144 k-points): 2.2 min on 16 vCPUs (AMD EPYC).", "Our DFT code, r²SCAN single point with band energies (20 atoms, 144 k-points, bands at 4 k-points): 19 s on 4 vCPUs (AMD EPYC).", "Our DFT code, r²SCAN DFPT Γ-point phonons, permittivity and Born charges with their ground state (20 atoms, 144 k-points, further k-points of its own for the field's response): 92 s on 16 vCPUs (AMD EPYC).", "pydefect, finite-size charge corrections, 29 runs: 2 to 8 s each on 4 vCPUs, summing to 1.9 min.", "Its runs, timed or not, include those on the perfect crystal, and the semilocal search for the defect's structures."]}}